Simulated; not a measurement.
{"step": "CH2NH* → CHNH* + H*", "face": "IrAl(110)", "about": "Part of a network of reactions for the thermal atomic layer deposition of IrAl on itself. The slab was cut from the crystal at rev-vdW-DF2's lattice (a = 3.006 Å), and is 6.5 Å thick, with its lowest 50% of atoms held and Al and Ir outermost. In rev-vdW-DF2 it had the lowest surface energy, by only 1 to 3%, of 8 endings of 5 low-index faces that aren't polar, each in its smallest cell, at chemical potentials midway between those of the film's equilibria with its two neighbouring solids. In rev-vdW-DF2's tests of this slab with Cl, CO and an adatom, a finer k-mesh than the energies' moved an energy of adsorption by up to 0.04 eV (2.2%), a wider cell (where the site was the same) by 0.02 eV (1.0%), and more held layers by 0.08 eV (4.1%), where the percentages are of those energies' mean size.", "method": "Plane-wave PAW DFT in our DFT code. rev-vdW-DF2 made the structures and vibrations, from starts that learned potentials proposed, and r²SCAN+rVV10, optB88-vdW and RPBE are single points on those structures. optB88-vdW is close kin to rev-vdW-DF2, so their agreement shows little, and RPBE has no dispersion, so it binds large fragments too weakly. A star marks what is adsorbed. Each fragment is alone in its cell on a clean face, where a film that grows is crowded and rough. Energies are electronic, with no zero-point energy unless they say so. The slab is Al32Ir32, with its lowest 32 atoms held, in a cell of 1.02 nm² by 22.5 Å, with a dipole correction. Its k-mesh is 2×2 shifted for structures and 3×3 for energies, which are extrapolated from a Gaussian smearing of 0.2 eV. Each energy had a search for lower electronic states. rev-vdW-DF2's also tested for a magnet, and the other methods have spin only where it found one. Wavenumbers are with the slab held still, so by the reduced mass the stretch of a bond to one of its atoms is too low, by up to about half where that atom is much the lighter. Reactants and products are each at their lowest found, and apart, from runs that aren't among those timed here. Free molecules and solids were relaxed in rev-vdW-DF2 too, in cells and meshes of their own, and each method has one cutoff for them and the slab. Atoms count as bonded within 1.22 times the sum of their covalent radii plus 0.1 Å, and hollows of different stacking aren't told apart.", "search": "The learned potential PET-MAD began 18 scans and 40 guesses with the bonds half made, and refined the lowest, which it also tried at 24 other places. Another learned potential climbed from 32 copies of the lowest tops. DFT tried 2 of the lowest paths, and a lower one may exist. Moves between sites and conformers are taken to be faster than the step. One calculator jumped between all these structures, which is the likely cause of any warning on its trajectory's energy.", "known_errors": ["Against 15 barriers of small molecules on Ru, Rh, Ir and NiAl, derived from measurements (three are those of functionals that match molecular beams, one of them RPBE), the mean absolute error was 0.41 eV (46% of the mean size) in rev-vdW-DF2, 0.50 (55%) in r²SCAN+rVV10, 0.35 (39%) in optB88-vdW and 0.16 (18%) in RPBE. On average rev-vdW-DF2 put the 7 from the gas 0.56 eV (77%) too low, the 5 splittings on the surface 0.29 eV (31%) too low and the 3 recombinations 0.28 eV (22%) too high. In rev-vdW-DF2, 29 differences between them of over 0.2 eV (0.87 on average) were 58% off, and 86% had the right sign. So rev-vdW-DF2 missed our pass mark (0.2 eV and 25%, with differences under 50% off and 85% right in sign). RPBE met it. Trends between faces are barely tested. No measured case had a halogen, a precursor or a large ligand, or was on Mo or a silicide.", "A random 162 steps were searched again on PET-MAD alone, about three times as hard and from another seed. In rev-vdW-DF2 its top was over 0.1 eV lower (about 14% of a typical barrier) in 24, and that much higher in 11. Only 10 of the lower ones were converged saddles that lead to the products, and those were at most 0.5 eV lower.", "As a test of the program alone, VASP made r²SCAN+rVV10 single points on the same structures for 1099 steps of smaller fragments without spin. Its barriers differed from our DFT code's by a mean 0.004 eV (0.6% of their mean size), and by at most 0.03."], "outcome": "The top is a saddle that was converged on DFT's forces, with a negative curvature along its mode. DFT relaxations from its two sides gave the structures before and after it. Those could stop at 0.05 eV/Å, so either may be a shelf and no true minimum.", "top_above_the_reactants_eV": {"rev-vdW-DF2": 0.53, "r²SCAN+rVV10": 0.44, "optB88-vdW": 0.65, "RPBE": 0.55, "range": "0.21 eV, 39% of their mean size (0.21 eV without RPBE)"}, "top_above_the_free_molecule_eV": {"rev-vdW-DF2": -1.13, "r²SCAN+rVV10": -1.43, "optB88-vdW": -0.95, "RPBE": -0.28, "range": "1.15 eV, 121% of their mean size (0.48 eV without RPBE)", "signs": "agree"}, "reaction_energy_eV": {"rev-vdW-DF2": -0.3, "r²SCAN+rVV10": -0.42, "optB88-vdW": -0.22, "RPBE": -0.3, "range": "0.20 eV, 65% of their mean size (0.20 eV without RPBE)", "signs": "agree"}, "rates": {"about": "By transition-state theory, at kT/h over the highest in free energy of the top and the two sides, with no tunnelling, diffusion or count of equivalent paths. Where two fragments meet, a constant is per site, and is to be multiplied by both coverages. The adsorbate's atoms vibrate harmonically on a rigid slab, with imaginary modes and those under 50 cm⁻¹ raised to that, which understates the entropy of what is loosely bound.", "°C": [200, 300, 400], "forward": {"rev-vdW-DF2_zero_point_change_to_the_top_eV": -0.13, "rev-vdW-DF2_prefactor_over_the_top_at_300_°C_per_s": "8.8e+12", "log10_rate_constant_per_s": {"rev-vdW-DF2": [8.6, 9.4, 10.0], "r²SCAN+rVV10": [9.6, 10.2, 10.7], "optB88-vdW": [7.4, 8.4, 9.1], "RPBE": [8.4, 9.2, 9.8], "range": [2.2, 1.8, 1.6], "range_without_RPBE": [2.2, 1.8, 1.6]}}, "backward": {"rev-vdW-DF2_zero_point_change_to_the_top_eV": 0.01, "rev-vdW-DF2_prefactor_over_the_top_at_300_°C_per_s": "2.0e+12", "log10_rate_constant_per_s": {"rev-vdW-DF2": [3.3, 4.8, 5.9], "r²SCAN+rVV10": [3.0, 4.6, 5.7], "optB88-vdW": [2.9, 4.6, 5.7], "RPBE": [3.2, 4.7, 5.9], "range": [0.4, 0.2, 0.2], "range_without_RPBE": [0.4, 0.2, 0.2]}}, "from_the_gas": {"about": "Of an ideal gas that is trapped at every collision, and then either leaves or takes this step, on 15 sites a nm².", "collisions_per_site_and_s_at_10_Pa": [15000.0, 14000.0, 13000.0], "log10_chance_per_collision": {"rev-vdW-DF2": [0.0, 0.0, 0.0], "r²SCAN+rVV10": [0.0, 0.0, 0.0], "optB88-vdW": [0.0, 0.0, 0.0], "RPBE": [-1.7, -2.2, -2.5], "range": [1.7, 2.2, 2.5], "range_without_RPBE": [0.0, 0.0, 0.0]}}}, "in_rev-vdW-DF2": {"apart": {"CH2NH*": "C to 1 Ir; N to 1 Al and 1 Ir", "CHNH*": "C to 2 Ir; N to 1 Al and 1 Ir", "H*": "H to 1 Ir"}, "along_the_path": {"before": {"eV_against_the_top_on_the_structures_mesh": -0.47, "parting_C1–H3_Å": 1.09, "bonded": "C to 1 Ir; N to 1 Al and 1 Ir"}, "top": {"eV_against_the_top_on_the_structures_mesh": 0.0, "parting_C1–H3_Å": 1.35, "bonded": "C to 2 Ir; H to 1 Ir; N to 1 Al and 1 Ir"}, "after": {"eV_against_the_top_on_the_structures_mesh": -0.46, "parting_C1–H3_Å": 2.33, "bonded": "C to 2 Ir; H to 1 Ir; N to 1 Al and 1 Ir"}}, "at_the_top": {"bonds_to_the_slab_Å": {"C1–Ir(s)": [2.16, 2.2], "H3–Ir(s)": [1.73], "N4–Al(s)": [1.96], "N4–Ir(s)": [2.22]}, "own_bonds_Å": {"C1–H2": 1.1, "C1–H3": 1.35, "C1–N4": 1.39, "N4–H5": 1.03}, "bader_charge_e": -0.63, "bader_charges_e": {"C1": 0.16, "H2": 0.07, "H3": 0.02, "N4": -1.27, "H5": 0.39}, "work_function_eV": {"clean": 5.22, "with_it": 4.44}, "d_band_centre_of_the_bonded_atoms_when_clean_eV": -1.69, "largest_move_of_a_slab_atom_Å": 0.22, "wavenumbers_cm-1": "367i 262 280 339 438 633 737 794 995 1089 1202 1285 1772 3017 3361", "structure_Å": "C1 0.00 0.00 1.52; H2 -0.65 0.25 2.36; H3 0.95 0.95 1.58; N4 0.59 -1.26 1.51; H5 0.34 -1.90 2.27; Ir(s) 0.73 1.21 -0.11; Ir(s) -0.91 -1.14 -0.13; Al(s) 1.87 -1.43 0.04"}}, "notes": ["No barrier was sought between the gas and its adsorbed state."], "run_times": ["a search for a fragment's poses with the learned potential PET-MAD (69 atoms): 126 s on 16 vCPUs (Intel Xeon).", "a search for a step's saddles with the learned potential PET-MAD (69 atoms): 713 s on 16 vCPUs (Intel Xeon).", "rev-vdW-DF2 search for a saddle and its ends in our DFT code, with the learned potential PET-MAD choosing the steps (69 atoms): 329 s on 16 vCPUs (AMD EPYC).", "rev-vdW-DF2 relaxation of a slab in our DFT code (64 atoms): 18 s on 16 vCPUs (AMD EPYC).", "rev-vdW-DF2 single point on a slab in our DFT code, with a search for lower electronic states, 3 runs (64 to 69 atoms): 18 to 173 s each on 16 vCPUs (AMD EPYC).", "r²SCAN+rVV10 single point on a slab in our DFT code, with a search for lower electronic states, 2 runs (64 to 69 atoms): 67 to 78 s each on 16 vCPUs (AMD EPYC).", "optB88-vdW single point on a slab in our DFT code, with a search for lower electronic states, 2 runs (64 to 69 atoms): 24 to 30 s each on 16 vCPUs (AMD EPYC).", "RPBE single point on a slab in our DFT code, with a search for lower electronic states, 2 runs (64 to 69 atoms): 18 to 24 s each on 16 vCPUs (AMD EPYC).", "searches for saddles and their ends with a learned potential, and not DFT (69 atoms): 16 s on one shared H100.", "rev-vdW-DF2 force constants of an adsorbate by finite differences in our DFT code (69 atoms): 937 s on 16 vCPUs (Intel Xeon)."]}